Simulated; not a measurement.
{"formula": "KBiCuCl6", "space_group": "C2", "property": "electric field gradients and quadrupole couplings", "method": {"name": "r²SCAN+U+rVV10 (U = 3 eV on Cu)", "program": "dft", "known_error": "In our tests on 74 crystals, none a known magnet or with a U, 83 quadrupole couplings lay typically 10% from the measured ones, but small ones can be far off, and in four salts with nearly degenerate d orbitals Fe's Mössbauer splittings were mostly 1.6 to 3 times too large."}, "notes": ["The gradients are for atoms at rest. Vzz is the tensor's principal value of largest size. A coupling is the size of eQVzz/h, for the isotope's tabulated quadrupole moment Q (Stone, IAEA, INDC(NDS)-0833, 2021, and for Bi arXiv:2503.19488). A site's number counts its element's sites in the structure's order. The gradients are calculated with harder PAW data than usual, which can change the gradients at elements other than Bi by about a tenth.", "Spin–orbit coupling is left out, which can move the gradients at and beside Bi. In our tests it moved some heavy elements' by next to nothing, and Bi's in Bi₂Se₃ by over half.", "The gradients are those of the magnetic state, whose order, uneven filling of the orbitals or slight distortion can give a site a gradient or an asymmetry that the structure's symmetry forbids. Where it makes a site's atoms differ, the largest is given. An NQR line leaves out the hyperfine field of that order, which would split it.", "The remaining notes are on the crystal's structure and ground state.", "In our tests on five chlorides and bromides, the gap in r²SCAN with a U was up to 1.5 eV too narrow.", "r²SCAN+U+rVV10 can choose the wrong magnetic order, or give one to a crystal that really has none.", "Where Cu is beyond divalent, the gap and the moments can be false: r²SCAN with a U gave both to LaCuO₃, whose films are paramagnetic metals (Wang et al., arXiv:2504.07369, 2025)."], "caution": "Some of these results are doubtful; see the notes after them.", "values": {"sites": {"K": {"Vzz_1e21_V_per_m2": -0.42, "asymmetry": 0.61, "isotope": "39K", "quadrupole_coupling_size_MHz": 0.615, "highest_NQR_line_MHz": 0.326}, "Bi": {"Vzz_1e21_V_per_m2": 16.5, "asymmetry": 0.38, "Vzz_axis": "towards a neighbouring Cl", "isotope": "209Bi", "quadrupole_coupling_size_MHz": 168, "highest_NQR_line_MHz": 27.7}, "Cu": {"Vzz_1e21_V_per_m2": -16.8, "asymmetry": 0.02, "isotope": "63Cu", "quadrupole_coupling_size_MHz": 89.6, "highest_NQR_line_MHz": 44.8}, "Cl1": {"Vzz_1e21_V_per_m2": 10.0, "asymmetry": 0.94, "isotope": "35Cl", "quadrupole_coupling_size_MHz": 19.7, "highest_NQR_line_MHz": 11.2}, "Cl2": {"Vzz_1e21_V_per_m2": -12.3, "asymmetry": 0.6, "isotope": "35Cl", "quadrupole_coupling_size_MHz": 24.2, "highest_NQR_line_MHz": 12.8}, "Cl3": {"Vzz_1e21_V_per_m2": 10.0, "asymmetry": 0.31, "isotope": "35Cl", "quadrupole_coupling_size_MHz": 19.7, "highest_NQR_line_MHz": 10.0}}}, "structure": {"cell": {"a": 6.944, "b": 11.274, "c": 6.614, "beta": 94.25}, "sites": [["K", "2a", 0, 0, 0], ["Bi", "2b", 0, 0.6631, 0.5], ["Cu", "2b", 0, 0.3197, 0.5], ["Cl", "4c", 0.1281, 0.4622, 0.7203], ["Cl", "4c", 0.1653, 0.1755, 0.6955], ["Cl", "4c", 0.1914, 0.8056, 0.7545]], "relaxed_in": "r²SCAN+U+rVV10 (U = 3 eV on Cu)", "starting_structure": "a calculated one from the Alexandria database"}, "ground_state": {"method": "r²SCAN+U+rVV10", "program": "dft", "energy_above_hull_meV_per_atom": 49, "magnetic_order": "ferromagnetic", "kind_of_order_is_decided_in_this_method": false}, "notes_on_the_results": {"notes": ["By Löwdin's projections, Bi's p orbital along the axis of Vzz holds 0.58 electrons, and the two across it 0.62 each on average. These counts move charge from anions to cations, so they compare only between sites with like neighbours, and to about 0.03 electron. In our tests an imbalance of under 0.2 electron followed the gradient poorly.", "Where the asymmetry is near 1, Vzz's sign and axis say little.", "The remaining notes are on the crystal's structure and ground state.", "The magnetic order is undecided, since the lowest states are too close to rank with confidence.", "The gap depends on the order: in r²SCAN+U+rVV10 and on the same k-points, another state, with opposed spins and no net moment, has a gap that is 0.08 eV wider.", "The electrons with a U may settle in several states, and this is the lowest that a search found in this cell."]}, "run_times": {"this_property": ["r²SCAN+U+rVV10 single point with electric field gradients (9 atoms, 160 k-points, spin-polarised, 800 eV cutoff): 1.7 min on 16 vCPUs (Intel Xeon).", "r²SCAN+U+rVV10 single point (9 atoms, 160 k-points, spin-polarised): 42 s on 16 vCPUs (Intel Xeon).", "Together these used 39 vCPU-minutes."]}}